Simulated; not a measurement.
{"formula": "Ga3Cl7", "space_group": "Pna2_1", "property": "relaxed structure and formation energy", "method": {"name": "r²SCAN+rVV10", "program": "dft"}, "notes": ["The hull is built from a list of measured and predicted phases of these elements, in the same method. Most of those were relaxed by a learned potential and then loosely by DFT, which in a few left the potential's cell as it was.", "A label such as Ga1 counts that element's sites, in the structure's order.", "The formation energy is relative to α-Ga and Cl₂ molecules.", "Our list of phases has no other structure of this formula, so none was compared.", "The gap of a halide in r²SCAN+rVV10 is typically 25 to 35% too narrow, by our tests."], "caution": "Some of these results are doubtful; see the notes after them.", "structure": {"cell": {"a": 11.651, "b": 8.671, "c": 10.446}, "sites": [["Ga", "4a", 0.0956, 0.1376, 0], ["Ga", "4a", 0.1151, 0.6217, 0.1088], ["Ga", "4a", 0.1757, 0.0741, 0.345], ["Cl", "4a", 0.0011, 0.8067, 0.1621], ["Cl", "4a", 0.0177, 0.1797, 0.28], ["Cl", "4a", 0.0324, 0.4555, -0.0175], ["Cl", "4a", 0.1542, 0.8713, 0.465], ["Cl", "4a", 0.2161, 0.5235, 0.2586], ["Cl", "4a", 0.2064, 0.545, 0.6886], ["Cl", "4a", 0.2427, 0.7522, -0.022]], "relaxed_in": "r²SCAN+rVV10", "before_relaxation": {"source": "a measured one from the Crystallography Open Database", "space_group": "Pna2_1", "cell": {"a": 11.818, "b": 8.897, "c": 10.575}, "sites": [["Ga", "4a", 0.1106, 0.1384, 0], ["Ga", "4a", 0.1138, 0.6184, 0.1372], ["Ga", "4a", 0.1738, 0.0701, 0.3771], ["Cl", "4a", 0.005, 0.798, 0.1922], ["Cl", "4a", 0.0152, 0.1661, 0.3228], ["Cl", "4a", 0.0314, 0.4588, 0.014], ["Cl", "4a", 0.1561, 0.8719, 0.4929], ["Cl", "4a", 0.2109, 0.5194, 0.285], ["Cl", "4a", 0.214, 0.546, 0.7194], ["Cl", "4a", 0.2428, 0.7415, 0.0095]]}}, "values": {"formation_energy_eV_per_atom": -1.287, "energy_above_hull_meV_per_atom": 14, "cohesive_energy_eV_per_atom": 3.12, "band_gap_eV": 4.35, "gap_is_direct": true, "least_direct_gap_eV": 4.35, "density_g_per_cm3": 2.88, "volume_Å3_per_atom": 26.38, "magnetic_order": "none", "dimensions_of_bonding": 3, "is_polar": true, "nearest_neighbours_Å": {"Ga–Cl": 2.14}, "neighbours": {"Ga1": "4 Cl at 2.86 to 3.14 Å [GaCl₄, all to one side, with angles of 70 to 143°; 3 more Cl at 3.49 to 3.57 Å]", "Ga2 and Ga3": "4 Cl at 2.14 to 2.31 Å [GaCl₄ tetrahedron, angles 101 to 117°]", "Cl1 and Cl5": "1 Ga at 2.14 to 2.16 Å", "Cl2, Cl4 and Cl6": "2 Ga (1 at 2.15 to 2.17 and 1 at 2.93 to 3.14 Å) (89 to 102° apart)", "Cl3": "2 Ga at 2.18 and 2.86 Å (119° apart)", "Cl7": "2 Ga at 2.28 and 2.31 Å (107° apart)"}, "shortest_distances_of_other_pairs_Å": {"Ga–Ga": 3.7}, "lowest_mixture_of_other_formulas": [{"formula": "GaCl2", "space_group": "C2/m", "share_of_atoms": 0.6, "formation_energy_eV_per_atom": -1.258, "structure_is_by_analogy": true}, {"formula": "GaCl3", "space_group": "P2_1/c", "share_of_atoms": 0.4, "formation_energy_eV_per_atom": -1.366, "structure_is_by_analogy": true}], "energy_above_that_mixture_meV_per_atom": 14}, "measured": ["Measured at an unlisted temperature: a = 11.818 Å, b = 8.897 Å and c = 10.575 Å (Zeitschrift für Naturforschung B 45, 1, 1990; COD 7222953). The relaxed volume is 5.1% smaller. In the measured cell, the relaxed fractional coordinates put the farthest atom 0.35 Å from its measured place.", "Measured: density 2.74 g/cm³.", "Measured: volume 27.80 Å³/atom (diffraction)."], "notes_on_the_results": {"notes": ["DFT reaches this structure both by itself and after a learned potential has taken the relaxation's first steps. No distortion of lower symmetry was looked for, except any that an order of spins or orbitals brings, so the crystal may be unstable against one.", "The crystal's relaxation moved far from the starting structure.", "Its volume ends 5% smaller than in the measured structure from which it began, which is beyond the usual error.", "Through their 4 Cl, Ga1 and Ga3 each share an edge with 1 Ga, and corners with 2 Ga (Ga–Cl–Ga 102 to 119°). Through its 4 Cl, Ga2 shares corners with 2 Ga (Ga–Cl–Ga 107 to 119°).", "The GaCl₂ in the mixture lies 30 meV per atom below a measured form, which is in space group Pnna (COD 2107309).", "The GaCl₃ in the mixture lies 5 meV per atom below a measured form, which is in space group C2/m (COD 8103997).", "The relaxed crystal is itself among the listed phases, one from the Materials Project, and the Materials Project or the COD lists a sample in its space group.", "No moments survive from a start with parallel spins.", "The band gap is direct, at Γ."], "on_the_method": {"known_error": "On compounds with a large volume per atom in our tests, it missed measured formation enthalpies by 0.06 eV per atom and volumes by 1.7% on average. Its competing phases and elements may have used any of our builds. Put on one zero, their energies agreed within 0.13 meV per atom in nine of ten, but about one magnetic run in fifty ended in another state."}}, "run_times": {"relaxation_and_ground_state": ["The learned potential PET-MAD, first guess at the structure, which DFT may not use (40 atoms): 17 s on 4 vCPUs (Intel Xeon).", "r²SCAN+rVV10 single point, 2 runs (40 atoms, 12 k-points, spin-polarised): 17 to 24 s each on 16 vCPUs (AMD EPYC).", "r²SCAN+rVV10 relaxation, 3 runs (40 atoms): from 25 s (8 k-points, 8 steps) to 45 s (12 k-points, 10 steps) on 16 vCPUs (AMD EPYC), summing to 1.7 min.", "r²SCAN+rVV10 single point with band energies, 2 runs (40 atoms, 12 k-points): 14 s (bands at 4 k-points) and 48 s (bands at 46 k-points) on 16 vCPUs (AMD EPYC).", "Together these used 55 vCPU-minutes."]}}